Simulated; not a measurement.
{"formula": "K2Sc2US6", "space_group": "C2/m", "property": "altermagnetism and spin splitting", "method": {"name": "r²SCAN+rVV10", "program": "dft", "known_error": "Its classing of a given order agreed with a second analysis for all 137 antiferromagnets in our tests, so it is as sure as the calculated order and structure."}, "notes": ["These values belong to the calculated collinear order, which may well not be the real one, and another order would have others.", "The values leave out spin–orbit coupling.", "The remaining notes are on the crystal's structure and ground state.", "A partly filled 5f shell has several states in r²SCAN, and a calculation can end in one that is up to 0.1 eV per atom above the lowest, with another gap and another ranking of the magnetic orders.", "The moments on uranium are the spins alone, without the orbital moment, which opposes the spin and is usually as large or larger. The real moments on uranium, and their order, may be quite different, or they may vanish.", "r²SCAN puts the filled 5f levels of uranium too high and the empty ones too low, so the real gap may be much wider than r²SCAN's.", "With spin–orbit coupling a gap in r²SCAN+rVV10 is usually too narrow, so it needn't be nearer the real one than the gap without.", "r²SCAN+rVV10 can choose the wrong magnetic order, or give one to a crystal that really has none."], "caution": "The crystal's structure or ground state is in some doubt; see the notes after the results.", "structure": {"cell": {"a": 6.629, "b": 11.608, "c": 7.706, "beta": 106.73}, "sites": [["K", "4g", 0, 0.1654, 0], ["Sc", "4h", 0, 0.3327, 0.5], ["U", "2c", 0, 0, 0.5], ["S", "4i", 0.2799, 0, 0.3067], ["S", "8j", 0.235, 0.1728, 0.6929]], "relaxed_in": "r²SCAN+rVV10", "starting_structure": "a calculated one from the Alexandria database"}, "values": {"is_altermagnet": false, "largest_spin_moment_within_a_sphere_μB": 1.88}, "ground_state": {"method": "r²SCAN+rVV10", "program": "dft", "energy_above_hull_meV_per_atom": 9, "magnetic_order": "antiferromagnetic"}, "notes_on_the_results": {"notes": ["In the calculated order, spins are opposed in all of the U–U pairs at 6.63 Å and in half at 6.68 Å. The real crystal's pattern can be another.", "It isn't an altermagnet, since a translation takes one spin's atoms to the other's, which makes the two spins' bands the same at every k-point. None of the orders that were searched is one.", "The remaining notes are on the crystal's structure and ground state.", "In its magnetic order, a distortion strains the crystal by up to 0.3% and shifts atoms by up to 0.01 Å, which is averaged out in the structure that is given."]}}